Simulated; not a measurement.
{"formula": "Zr2BiAs", "space_group": "R-3m", "property": "relaxed structure and formation energy", "method": {"name": "r²SCAN", "program": "our DFT code", "known_error": "On compounds other than oxides and halides in our tests, it missed measured formation enthalpies by 0.06 eV per atom and volumes by 1.6% on average. Its competing phases and elements may have used any of our builds. Put on one zero, their energies agreed within 0.13 meV per atom in nine of ten, but about one magnetic run in fifty ended in another state."}, "notes": ["A learned potential took the relaxation's first steps, and DFT finished it. No distortion of lower symmetry was looked for, except any that an order of spins or orbitals brings, so the crystal may be unstable against one.", "The values with spin–orbit coupling rest on a further run, with no atom moved. All the others leave it out. In our tests on six compounds, our DFT code and VASP differed by 0.01 eV per atom on average in the coupling's effect on the formation energy.", "The hull is built from a list of measured and predicted phases of these elements, in the same method. Most of those were relaxed by a learned potential and then loosely by DFT, which in a few left the potential's cell as it was.", "In our tests the cohesive energies of 22 transition metals missed by 0.4 eV per atom on average, and a compound carries its elements' errors in proportion.", "Without spin–orbit coupling, which lowers free atoms of Tl, Pb, Bi and Po, the cohesive energy is too high.", "The states at the Fermi level are averaged over about 0.1 eV."], "values": {"formation_energy_eV_per_atom": -0.867, "energy_above_hull_meV_per_atom": 101, "cohesive_energy_eV_per_atom": 5.0, "band_gap_eV": 0.0, "states_at_fermi_level_per_eV_per_atom": 0.41, "unenhanced_sommerfeld_coefficient_mJ_per_K2_per_mol_of_atoms": 0.96, "density_g_per_cm3": 8.3, "volume_Å3_per_atom": 23.33, "magnetic_order": "none", "formation_energy_with_spin_orbit_eV_per_atom": -0.856, "band_gap_with_spin_orbit_eV": 0.0, "states_at_fermi_level_with_spin_orbit_per_eV_per_atom": 0.39, "dimensions_of_bonding": 3, "is_polar": false, "nearest_neighbours_Å": {"Zr–As": 2.68, "Zr–Bi": 3.06}, "neighbours": {"Zr": "3 As at 2.68 Å, 3 Bi at 3.06 Å and 3 Zr at 3.60 Å", "Bi": "6 Zr at 3.06 Å [octahedron, angles 81 to 99°]", "As": "6 Zr at 2.68 Å [AsZr₆ octahedron, angles 84 to 96°]"}, "shortest_distances_of_other_pairs_Å": {"Bi–Bi": 3.98}, "lowest_mixture_of_other_formulas": [{"formula": "ZrAs", "space_group": "P6_3/mmc", "share_of_atoms": 0.5, "formation_energy_eV_per_atom": -1.332, "structure_is_from": "the Materials Project"}, {"formula": "ZrBi", "space_group": "Cmcm", "share_of_atoms": 0.5, "formation_energy_eV_per_atom": -0.477, "structure_is_from": "the Materials Project"}], "energy_above_that_mixture_meV_per_atom": 37}, "structure": {"cell": {"a": 3.981, "c": 20.394}, "sites": [["Zr", "6c", 0, 0, 0.2345], ["Bi", "3a", 0, 0, 0], ["As", "3b", 0, 0, 0.5]], "relaxed_in": "r²SCAN", "before_relaxation": {"source": "a calculated one from the Alexandria database", "space_group": "R-3m", "cell": {"a": 3.992, "c": 20.527}, "sites": [["Zr", "6c", 0, 0, 0.2344], ["Bi", "3a", 0, 0, 0], ["As", "3b", 0, 0, 0.5]]}}, "notes_on_the_results": {"notes": ["Through its 3 As, Zr shares edges with 3 Zr, and corners with 9 Zr (Zr–As–Zr 96 to 180°). That count leaves out Bi.", "The formation energy is relative to ω-Zr (lower in r²SCAN than its usual form), rhombohedral Bi and black As (not its usual form).", "The crystal lies 101 meV per atom above another structure of this formula, one from OQMD in space group P6_3/mmc. That structure has a formation energy of −0.968 eV per atom and 23.2 Å³ per atom, and is listed with 8 atoms in its primitive cell. On its own mesh of k-points, that structure's gap is zero in r²SCAN.", "No lower state came from starting with parallel spins."]}, "run_times": {"relaxation_and_ground_state": ["The learned potential PET-MAD, first guess at the structure, which DFT may not use (4 atoms): 9 s on 4 vCPUs (AMD EPYC).", "Our DFT code, r²SCAN single point, 4 runs (4 atoms): from 3 s (108 k-points, spin-polarised) to 5 s (392 k-points, spin-polarised, light settings) on 4 vCPUs (AMD EPYC), summing to 16 s.", "Our DFT code, r²SCAN relaxation (4 atoms, 500 k-points, 3 steps): 5 s on 4 vCPUs (AMD EPYC).", "Our DFT code, r²SCAN relaxation (4 atoms, 2,704 k-points, 4 steps): 6 s on 16 vCPUs (AMD EPYC).", "Our DFT code, r²SCAN single point with band energies (4 atoms, 500 k-points, bands at 266 k-points): 6 s on 4 vCPUs (AMD EPYC).", "Our DFT code, r²SCAN single point with density of states (4 atoms, 1,728 k-points): 9 s on 4 vCPUs (AMD EPYC).", "Our DFT code, r²SCAN+SOC single point with density of states (4 atoms, 1,728 k-points): 13 s on 16 vCPUs (AMD EPYC).", "Together these used 8.1 vCPU-minutes."]}}